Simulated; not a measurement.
{"formula": "C6H14O2S2", "space_group": "P-1", "property": "Bader charges", "method": {"name": "r²SCAN+rVV10, with Bader's analysis of the density", "program": "our DFT code", "known_error": "In our tests on over 100 crystals, our DFT code's and VASP's mean charges of an element differed by 0.01 e in the median, and by about 0.3 e at most, in perchlorates, where our DFT code's match a calculation with all the electrons."}, "notes": ["Sites are numbered by element in the order of the structure's list, and are given only where an element's atoms differ by 0.05 e or more.", "A Bader charge is not an oxidation state: in a salt it's usually smaller, and in an alloy it also counts how the atoms share the space.", "Our own script averages the atoms' charges, and gives any maximum of the density on a bond between two like atoms of a non-metal or metalloid to those atoms.", "The remaining notes are on the crystal's structure and ground state.", "In a crystal of molecules, the gap in r²SCAN+rVV10 was typically 35 to 45% narrower than by G₀W₀ in our tests."], "structure": {"cell": {"a": 5.259, "b": 5.505, "c": 8.116, "alpha": 86.43, "beta": 84.21, "gamma": 65.49}, "sites": [["C", "2i", 0.1164, 0.3716, 0.4687], ["C", "2i", 0.3076, 0.7987, 0.1225], ["C", "2i", 0.3235, 0.9561, 0.2647], ["H", "2i", 0.1504, 0.2041, 0.5565], ["H", "2i", 0.113, 0.77, 0.1353], ["H", "2i", 0.314, 0.3917, 0.436], ["H", "2i", 0.3197, 0.8961, 0.0025], ["H", "2i", 0.319, 0.8546, 0.3845], ["H", "2i", 0.4811, 0.6014, 0.1235], ["H", "2i", 0.5082, 1.0019, 0.2505], ["O", "2i", 0.2303, 0.7775, 0.6752], ["S", "2i", 0.0265, 0.2775, 0.2794]], "relaxed_in": "r²SCAN+rVV10", "starting_structure": "a measured one from the Crystallography Open Database"}, "values": {"mean_charges_e": {"C": -0.12, "H": 0.06, "O": -1.35, "S": 1.25}, "charges_of_unlike_sites_e": {"C1": -0.17, "C2": -0.02, "C3": -0.16, "H1": 0.09, "H2": 0.02, "H3": 0.11, "H4": 0.02, "H5": 0.08, "H6": 0.05, "H7": 0.08}, "mean_basin_volumes_Å3": {"C": 9.4, "H": 6.0, "O": 17.0, "S": 18.0}}, "ground_state": {"method": "r²SCAN+rVV10", "program": "our DFT code", "energy_above_hull_meV_per_atom": 140, "magnetic_order": "none"}, "notes_on_the_results": {"notes": ["The remaining notes are on the crystal's structure and ground state.", "Its volume ends 11% smaller and its cell's c ends 7% shorter than in the measured structure from which it began. The calculation leaves out thermal and zero-point expansion."]}, "run_times": {"this_property": ["Our DFT code, r²SCAN+rVV10 single point with Bader charges (24 atoms, 196 k-points): 8 s on 16 vCPUs (AMD EPYC)."]}}